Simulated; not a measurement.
{"formula": "ErCu3Fe4O12", "space_group": "Im-3", "property": "magnetic ground state among collinear orders", "method": {"name": "r²SCAN+U (U = 3 eV on Cu and 2.5 eV on Fe)", "program": "our DFT code", "known_error": "On oxides and halides with a U in our tests, it told rightly whether a magnet has a net moment or is an antiferromagnet in 158 of 184, missed measured ordered moments by 0.3 μB on average, and gave an order to 10 of 11 that really have none. Its competing phases and elements may have used one too. Put on one zero, their energies agreed within 0.13 meV per atom in nine of ten, but about one magnetic run in fifty ended in another state."}, "notes": ["The moments are spins alone, and a site's is that within a sphere whose radius is about 0.4 of its atom's shortest bond.", "The measured crystal that matches it was made under high pressure, and may be only metastable at normal pressure.", "Er is calculated as trivalent, with its 4f electrons held in the core, so their moment and levels are left out. Its PAW file is pslibrary's, regenerated with an added f projector that was set by agreement with VASP.", "In our tests on oxides, the gap in r²SCAN with a U missed measured ones by 0.5 eV on average, and was about as often too wide as too narrow."], "caution": "Some of these results are doubtful; see the notes after them.", "values": {"magnetic_order_without_4f_moments": "antiferromagnetic", "kind_of_order_is_decided_in_this_method": true, "net_moment_without_4f_moments_μB_per_formula_unit": 0.0, "site_moments_without_4f_moments_μB": {"Fe": [3.89, -3.89]}, "list_of_orders_from_another_structure_or_filling": [{"order": "parallel spins on Fe with Cu opposed", "energy_meV_per_magnetic_atom": 0}, {"order": "spins opposed in 1/3 of the Fe–Fe pairs at 3.66 Å and half at 5.17 Å", "energy_meV_per_magnetic_atom": 44}, {"order": "parallel spins on Fe with Cu opposed and other moments on Cu", "energy_meV_per_magnetic_atom": 80}, {"order": "spins opposed in 1/3 of the Fe–Fe pairs at 3.66 Å and 2/3 at 5.17 Å", "energy_meV_per_magnetic_atom": 96}, {"order": "the ground state's order (spins opposed in all of the Fe–Fe pairs at 3.66 Å and none at 5.17 Å)", "energy_meV_per_magnetic_atom": 191}]}, "structure": {"cell": {"a": 7.355}, "sites": [["Er", "2a", 0, 0, 0], ["Cu", "6b", 0, 0.5, 0.5], ["Fe", "8c", 0.25, 0.25, 0.25], ["O", "24g", 0, 0.1647, 0.3067]], "relaxed_in": "r²SCAN+U (U = 3 eV on Cu and 2.5 eV on Fe)", "starting_structure": "a measured one from the Crystallography Open Database"}, "ground_state": {"method": "r²SCAN+U", "program": "our DFT code", "energy_above_hull_meV_per_atom": 56}, "notes_on_the_results": {"notes": ["By their coarse meshes of k-points, the list's energies can be several meV off.", "The runs in the list of orders had another structure, spin state or filling of the orbitals than the ground state, so their energies don't measure the coupling of its spins.", "Spins are opposed in all of the Fe–Fe pairs at 3.68 Å and in none at 5.20 Å. The spins form alternating (111) layers, 2.1 Å apart.", "This is the lowest state found from 11 collinear starts. The list's distances and energies, per Fe, are from rougher runs with fewer k-points, on the structure relaxed from parallel spins. With the two compared states relaxed and with the full k-points, this state lies 39 meV per Fe below the state whose large Fe spins are parallel. The list leaves out further states, from +129 up.", "This order ends lower than in the list, after a relaxation that shifts atoms by up to 0.10 Å.", "The electrons with a U may settle in several states, and this is the lowest that a search found in this cell."]}}